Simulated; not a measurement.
{"formula": "Sc3Mg2Co", "space_group": "Cmmm", "property": "plasma frequency and Fermi velocity", "method": {"name": "r²SCAN", "program": "The DFT code and BoltzTraP2 26.3.1", "known_error": "In our tests on 28 metals, its plasma frequencies missed the measured ones by 13% in the median and were mostly too high, most of all in the magnets Fe and FeSn, at 1.7 and 2.6 times the measured."}, "notes": ["BoltzTraP2 interpolated the bands from 968 irreducible k-points. The sums over the Fermi surface are at 300 K, without spin–orbit coupling. The plasma frequency is Drude's, unscreened. All electrons are taken to have one mean free path λ, which isn't calculated. Correlations that make electrons heavier are left out.", "These are the figures of the magnetic order that is given, and can change much with that order.", "The remaining notes are on the crystal's structure and ground state.", "r²SCAN puts the magnetic metals Cr, Fe and Co too low in energy beside many of their compounds, so one that has been made can seem unstable, most of all where that element is among its competing phases."], "caution": "The crystal's structure or ground state is in some doubt; see the notes after the results.", "values": {"plasma_frequency_eV": 2.85, "rms_fermi_velocity_1e5_m_per_s": 2.55, "resistivity_times_mean_free_path_1e-16_ohm_m2": 17.1, "lowest_plasma_frequency_eV": 2.61, "highest_plasma_frequency_eV": 3.26, "resistivity_times_mean_free_path_along_best_axis_1e-16_ohm_m2": 13.1, "resistivity_times_mean_free_path_along_worst_axis_1e-16_ohm_m2": 21.7}, "structure": {"cell": {"a": 4.992, "b": 15.946, "c": 3.302}, "sites": [["Sc", "2a", 0, 0, 0], ["Sc", "4j", 0, 0.3815, 0.5], ["Mg", "4i", 0, 0.1983, 0], ["Co", "2b", 0.5, 0, 0]], "relaxed_in": "r²SCAN", "starting_structure": "a calculated one from the Alexandria database"}, "ground_state": {"method": "r²SCAN", "program": "dft", "energy_above_hull_meV_per_atom": 147, "magnetic_order": "antiferromagnetic", "kind_of_order_is_decided_in_this_method": false}, "notes_on_the_results": {"notes": ["The plasma frequency is 3.26 eV along c, 2.63 along a and 2.61 along b, with a root mean square of 2.85. On their own k-mesh, these sums have 1.05 states per eV and atom at the Fermi level.", "The resistivity times λ is 13.1 × 10⁻¹⁶ Ω m² along c, 18.9 along a and 21.7 along b, with a harmonic mean of 17.1.", "The remaining notes are on the crystal's structure and ground state.", "The magnetic order is undecided, since the lowest states are too close to rank with confidence. DFT often gives a metal weak moments that the real one lacks, so this one's may not be real."]}, "run_times": {"this_property": ["r²SCAN single point with band energies, 8 runs (12 atoms, 320 k-points, spin-polarised): from 29 s (bands at 371 k-points) to 77 s (bands at 320 k-points) on 16 vCPUs, summing to 6.4 min.", "BoltzTraP2, band interpolation and Boltzmann transport, 4 runs (12 atoms, 24 bands): from 5 s (68 irreducible k-points) to 11 s (968 irreducible k-points) on 4 vCPUs (AMD EPYC), summing to 27 s.", "Together these used 1.7 vCPU-hours."]}}